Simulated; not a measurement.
{"formula": "CsICl3", "space_group": "I4/mmm", "property": "band gap", "method": {"name": "HSE06, without phonons or spin–orbit coupling, but for the values that name the coupling", "program": "dft", "known_error": "In our tests on 150 semiconductors to which it gave 1 to 4 eV, HSE06 missed the measured gap by 0.3 eV on average, and was up to about 1 eV too narrow in ionic ones."}, "notes": ["HSE06's band edges were sought on its k-mesh, at points where the ground state's bands lie at or near their edges, and where its own levels pointed to a narrower gap. So a place that symmetry doesn't fix is usually taken from those bands, and is only rough.", "The change that spin–orbit coupling makes to the gap is from HSE06 made self-consistent with it.", "In our tests on 16 gaps under 4 eV, HSE06 with the coupling was 0.2 eV narrower than measured on average, and it can be 1 eV narrower in an ionic crystal.", "Coordinates of k are in the reciprocal axes of the conventional cell."], "structure": {"cell": {"a": 8.156, "c": 11.624}, "sites": [["Cs", "4d", 0, 0.5, 0.25], ["I", "2a", 0, 0, 0], ["I", "2b", 0, 0, 0.5], ["Cl", "4e", 0, 0, 0.2185], ["Cl", "8h", 0.2798, 0.2798, 0]], "relaxed_in": "r²SCAN+rVV10", "starting_structure": "a calculated one from the Alexandria database"}, "values": {"band_gap_eV": 2.37, "gap_type": "direct", "valence_top_at": "near k = (0.51, 0, 0.1)", "conduction_bottom_at": "near k = (0.51, 0, 0.1)", "least_direct_gap_eV": 2.37, "band_gap_with_spin_orbit_eV": 2.0, "least_direct_gap_with_spin_orbit_eV": 2.0}, "ground_state": {"method": "r²SCAN+rVV10", "program": "dft", "energy_above_hull_meV_per_atom": 94, "band_gap_eV": 1.85, "band_gap_with_spin_orbit_eV": 1.46, "magnetic_order": "none"}, "notes_on_the_results": {"notes": ["The conduction bands are as low at the zone-boundary point k = (0.5, 0, 0.5), to within 0.01 eV."]}, "run_times": {"this_property": ["HSE06 single point with band energies, 2 runs (10 atoms): 7 s (2×2×2 k-mesh, bands at 2 k-points) and 16 s (3×3×3 k-mesh, bands at 3 k-points) on 16 vCPUs (Intel Xeon).", "HSE06+SOC single point with band energies (10 atoms, 2×2×2 k-mesh, bands at 2 k-points): 30 s on 16 vCPUs (Intel Xeon).", "Together these used 14 vCPU-minutes."]}}